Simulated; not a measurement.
{"formula": "Rb2C6O4Br2·2H2O", "space_group": "P2_1/c", "property": "surface energy and band edges", "of": {"face": "(1 0 1)", "termination": "Br, with half a plane of H at 0.13 Å and O at 0.44 Å beneath it as cut"}, "method": {"name": "r²SCAN+rVV10 on a slab, with HSE06 for the band edges that are marked so", "program": "dft", "known_error": "In our tests on ten faces, ionisation energies were on average 0.4 eV off in HSE06 and 0.8 in r²SCAN, and up to 1.1 and 1.7 too low (MgO), and seven faces' affinities 0.3 and 0.4 eV off on average, and up to 0.9 and 1.2; the surface energy is untested."}, "notes": ["The band edges are the crystal's own, and leave out the face's states in the gap.", "The cut isn't flat, but goes round some atoms.", "The cut breaks 7.8 Rb–O (2.82 to 3.15 Å) and 2.6 Rb–Br (3.69 Å) bonds per nm², besides 1.3 H···O (1.71 Å) hydrogen bonds, for the two new faces together.", "The slab is bare and stoichiometric. A learned potential (PET-OMat) chose its cut and starting positions, from which r²SCAN+rVV10 relaxed it, with its middle held. A reconstruction may have been missed.", "The remaining notes are on the crystal's structure and ground state.", "The gap in r²SCAN+rVV10 is typically 20 to 30% too narrow, by our tests."], "caution": "Some of these results are doubtful; see the notes after them.", "values": {"surface_energy_J_per_m2": 0.25, "ionisation_energy_eV": 5.08, "electron_affinity_eV": 3.54, "ionisation_energy_hse06_eV": 5.49, "electron_affinity_hse06_eV": 3.2, "gap_at_face_eV": 1.3, "filled_surface_states_above_valence_top_eV": 0.25, "tensile_surface_stress_averaged_over_directions_N_per_m": 0.1, "outer_atoms_move_out_from_slab_middle_A": {"Br": 0.01}}, "structure": {"cell": {"a": 3.899, "b": 9.417, "c": 15.184, "beta": 100.51}, "sites": [["Rb", "4e", 0.1274, 0.1624, 0.2989], ["H", "4e", 0.4936, 0.0715, 0.7547], ["H", "4e", 0.4042, 0.1436, 0.6615], ["C", "4e", 0.3748, 0.643, 0.4956], ["C", "4e", 0.3737, 0.5667, 0.5744], ["C", "4e", 0.4899, 0.5877, 0.4202], ["O", "4e", 0.2721, 0.6147, 0.6423], ["O", "4e", 0.344, 0.0629, 0.6954], ["O", "4e", 0.4904, 0.6524, 0.3487], ["Br", "4e", 0.2231, 0.6649, 0.9915]], "relaxed_in": "r²SCAN+rVV10", "starting_structure": "a measured one from the Crystallography Open Database", "slab": {"atoms": 200, "thickness_A": 17.8, "surface_cell": {"a": 9.42, "b": 16.35, "gamma": 90.0}}}, "ground_state": {"method": "r²SCAN+rVV10", "program": "dft", "energy_above_hull_meV_per_atom": 250, "magnetic_order": "none"}, "notes_on_the_results": {"notes": ["Relaxing moves H atoms by up to 1.4 Å, so the values are of a face that has rearranged, and may no longer end as it was cut.", "Another cut of this face gives 0.25 J/m².", "The remaining notes are on the crystal's structure and ground state.", "Its volume ends 5% smaller than in the measured structure from which it began."]}, "run_times": {"this_property": ["The learned potential PET-OMat, first guess at the structure, which DFT may not use (40 atoms): 20 s on 4 vCPUs (AMD EPYC).", "The learned potential PET-OMat, screening and relaxations of candidate slabs, 4 runs: from 3.4 min (at most 128 atoms, 1 face) to 21 min (at most 128 atoms, 9 faces) on 16 vCPUs (AMD EPYC), summing to 49 min.", "r²SCAN+rVV10 relaxation in a fixed cell, 10 runs (cell with vacuum): from 63 s (80 atoms, 5 k-points, 10 steps) to 5.2 min (240 atoms, 4 k-points, 7 steps) on 16 vCPUs (Intel Xeon), summing to 26 min.", "r²SCAN+rVV10 single point, 18 runs: from 11 s (40 atoms, 42 k-points) to 3.7 min (240 atoms, 4 k-points, cell with vacuum) on 16 vCPUs (Intel Xeon), summing to 22 min.", "r²SCAN+rVV10 single point with band energies, 7 runs: from 8 s (40 atoms, 24 k-points, bands at 1 k-point) to 9.7 min (200 atoms, 6 k-points, bands at 12 k-points, cell with vacuum) on 16 vCPUs (Intel Xeon), summing to 29 min.", "HSE06 single point with band energies (40 atoms, 24 k-points, bands at 1 k-point): 52 s on 32 vCPUs (Intel Xeon).", "HSE06 single point, 5 runs (cell with vacuum): from 2.6 min (80 atoms, 4 k-points) to 5.4 min (160 atoms, 2 k-points) on 16 vCPUs (Intel Xeon), summing to 22 min.", "Together these used 40 vCPU-hours.", "These runs were for 5 cuts of its faces together."]}}